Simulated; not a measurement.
{"material": "amorphous Sb₃₄Se₆₆", "nominal_atomic_percent": {"Sb": 34.0, "Se": 66.0}, "how_its_cells_were_made": "A learned potential (a NEP) made 4 melts of about 100 atoms. Molecular dynamics on the forces of r²SCAN+rVV10, by our DFT code at Γ and a low cutoff, cooled them from 1200 to 300 K at 14 K/ps, under 0.3 GPa. The same functional and build, without spin, then relaxed each glass's atoms and volume at 0 K. The load was chosen to bring six trial glasses near their measured densities when a learned potential cooled them. So fast a quench leaves more disorder than a real glass has, and keeps some of its melt's bonds. The composition may really crystallise or unmix.", "cells": 4, "density": {"method": "The volume that r²SCAN+rVV10 gave in our DFT code, after its own quench.", "known_error": "It wasn't checked against measurements of glasses with Sb or Te.", "g_per_cm3": 5.03}, "thermal_conductivity": {"method": "Calculated by the harmonic theory of Allen and Feldman, in r²SCAN+rVV10 without spin, by our plane-wave PAW DFT code. That relaxed each cell's atoms again at its volume, to 0.003 eV/Å, and found its force constants by perturbation theory, at 300 eV and Γ. They were interpolated to 4×4×4 wavevectors, with the long-ranged forces of the Born charges. A mode's diffusivity sums its couplings to the others by the heat flux, and we gave that sum's delta function a Gaussian's standard deviation of 0.32 to 0.33 meV, which is four spacings of the lower half of the modes. The modes have Bose–Einstein statistics, and the structure is frozen at every temperature. Anharmonicity, the long free paths of sound waves, any electrons' heat and a film's interfaces are left out.", "known_error": "It usually reads low, and it failed its check on changes. For about 35 chalcogenide glasses and films at room temperature, it gave a median of about 0.75 of the measured value, and 0.6 to 1.15 for eight in ten. Most bulk selenides read about 0.7, as did Ge₂Sb₂Te₅, the best-measured film, while one laboratory's films and two Te-rich glasses mostly read high. It followed the changes among bulk Ge–Ga–Se glasses, but among like tellurides it did worse than assuming none. Other temperatures are unchecked, and many such glasses soften or crystallise below 600 K. Those checks were on cells that learned potentials had cooled, and none has tested cells that DFT cooled.", "numerical_tests": "In tests on about ten chalcogenide cells, another k-point moved the value at 300 K by up to 4%, and the recommended 500 eV by about 1% at most. Leaving out the Born charges' forces lowered it by 2 to 6%. VASP's force constants, with our own sum, gave 7% more in one cell. Twice the atoms moved GeSe₂'s by −1 ± 3%.", "at_300_k_w_per_m_k": 0.163, "its_standard_error_over_the_cells": 0.003, "by_cell_at_300_k_w_per_m_k": {"1": 0.162, "2": 0.169, "3": 0.156, "4": 0.163}, "thermal_diffusivity_at_300_k_mm2_per_s": 0.126, "by_temperature_w_per_m_k": {"100 K": 0.146, "150 K": 0.156, "200 K": 0.16, "250 K": 0.161, "300 K": 0.163, "400 K": 0.164, "500 K": 0.164, "600 K": 0.165}}, "thermodynamics": {"method": "Our harmonic sums over the same r²SCAN+rVV10 modes of our DFT code, at constant volume.", "known_error": "They weren't checked against measurements. They leave out anharmonicity, expansion, the glass transition and the configurational entropy.", "heat_capacity_j_per_g_k": {"100 K": 0.204, "150 K": 0.233, "200 K": 0.247, "250 K": 0.253, "300 K": 0.257, "400 K": 0.261, "500 K": 0.263, "600 K": 0.264}, "vibrational_entropy_at_300_k_j_per_k_and_mole_of_atoms": 45.3, "zero_point_energy_mev_per_atom": 22.1}, "vibrations": {"method": "Our sums over the same harmonic r²SCAN+rVV10 modes and Allen–Feldman diffusivities of our DFT code, with the cells pooled. A participation ratio is 1 where all atoms share a mode's energy equally.", "known_error": "They weren't checked against measurements. In four cells of various glasses, VASP's wavenumbers agreed within about 5 cm⁻¹ (root mean square). So small a cell describes the lowest band poorly, and overstates a localised mode's participation ratio.", "columns": ["per cent of the modes", "their mean diffusivity in mm²/s", "per cent of the conductivity at 300 K", "their mean participation ratio at Γ", "per cent of the infrared intensity at Γ, by the Born charges of every cell"], "by_wavenumber_per_cm": {"0 to 20": [3.3, 0.437, 11.7, 0.42, 0.5], "20 to 40": [10.5, 0.282, 24.4, 0.5, 2.3], "40 to 60": [13.1, 0.194, 20.9, 0.49, 3.5], "60 to 80": [12.3, 0.137, 13.8, 0.45, 5.8], "80 to 100": [11.5, 0.106, 9.9, 0.39, 8.5], "100 to 120": [8.2, 0.068, 4.5, 0.29, 7.1], "120 to 140": [3.2, 0.041, 1.1, 0.13, 6.4], "140 to 160": [2.8, 0.031, 0.7, 0.07, 10.3], "160 to 180": [6.1, 0.059, 2.8, 0.17, 23.1], "180 to 200": [8.9, 0.069, 4.7, 0.28, 17.4], "200 to 220": [10.6, 0.052, 4.2, 0.25, 10.2], "220 to 240": [6.0, 0.029, 1.3, 0.15, 4.2], "240 to 260": [2.2, 0.002, 0.0, 0.03, 0.5], "260 to 280": [1.2, 0.002, 0.0, 0.03, 0.2]}}, "dielectric_response": {"method": "Perturbation theory in r²SCAN+rVV10 by our DFT code, on one shifted k-point, with the ions' part from the harmonic modes at Γ. One soft mode can dominate that part in a cell, so these are medians over every cell.", "known_error": "These weren't checked against measurements, and defect levels in a quenched cell's gap can inflate them. In 99 chalcogenide cells the electronic constant was a median 6% above that of a method in VASP, and the static one 9%. In cells 1, 2 and 4, the program warned that the k-points may be too few for this response.", "electronic_dielectric_constant": 10.0, "static_dielectric_constant": 23.5, "mean_born_charges_e": {"Sb": 3.06, "Se": -1.58}}, "run_times": ["r²SCAN+rVV10 dynamics in our DFT code, for one of a quench's four stages, 16 runs (100 atoms): 158 to 330 s each on one H200.", "r²SCAN+rVV10 relaxation in our DFT code, 4 runs (100 atoms): 100 to 160 s each on 8 vCPUs (AMD EPYC).", "r²SCAN+rVV10 relaxation, perturbation theory with a field and Allen–Feldman sums in our DFT code, 4 runs (100 atoms): 781 to 1,818 s each on 16 vCPUs (Intel Xeon)."]}